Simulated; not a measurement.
{"formula": "CaZn2As2", "space_group": "P-3m1", "property": "point defect", "of": {"defect": "interstitial Zn"}, "method": {"name": "HSE06 supercell at one k-point, with the atoms held where r²SCAN left them after a search in PBEsol, and corrected for its size", "program": "VASP 6.6.1, with our DFT code for the band gap and the permittivities, and pydefect 0.10.1 for the correction", "known_error": "This sort of defect wasn't checked systematically, but donors' levels deeper than 0.1 eV were 0.3 eV from measured ones on average, and anion vacancies' 0.5 eV."}, "notes": ["Charges from +2 to 0 were calculated, in a supercell of 50 atoms whose images lie 10.0 Å apart. There, at one mean-value k-point, away from Γ, VASP relaxed seven defect structures with PBEsol, and then, with r²SCAN, the best at each charge that the defect held. A relaxation stops, often at its first step in the second functional, once it is predicted to gain under 4 meV more in the first or 8 meV in the second, and that gain is counted. One that runs out of steps may have up to 50 meV left. The size correction (after Kumagai and Oba) uses a static permittivity of 18 to 21 by axis.", "Each charge's spin was chosen at a k-point that splits degenerate levels, and in PBEsol unless another came close there, so a higher one may be the true one. Only its likeliest places were calculated, so a lower one may have been missed. Only the nearest neighbours are listed, so longer bonds may be left out."], "caution": "Some of these results are doubtful; see the notes after them.", "values": {"host_band_gap_eV": 1.28, "stable_charges": [2, 1, 0], "further_charges_may_be_stable": true, "transition_levels": [{"charges": "+2/+1", "above_valence_band_eV": 0.18, "below_conduction_band_eV": 1.1}, {"charges": "+1/0", "above_valence_band_eV": 0.63, "below_conduction_band_eV": 0.65}]}, "structure": {"cell": {"a": 4.146, "c": 6.99}, "sites": [["Ca", "1a", 0, 0, 0], ["Zn", "2d", "1/3", "2/3", 0.3691], ["As", "2d", "1/3", "2/3", 0.7404]], "relaxed_in": "r²SCAN", "starting_structure": "a measured one from the Crystallography Open Database"}, "ground_state": {"method": "r²SCAN", "program": "our DFT code", "energy_above_hull_meV_per_atom": 0, "magnetic_order": "none"}, "notes_on_the_results": {"notes": ["VASP then ran HSE06 on three of the defect's structures and on the perfect cell, with the atoms held. Those are the states that were stable in r²SCAN or might become so, and the hybrid hasn't tested any other charge. The valence-band top is the perfect cell's highest level, moved by r²SCAN's step from its k-point to the true top, and the gap of 1.3 eV is HSE06's by our DFT code.", "As the Fermi level rises through the gap, the defect's charge goes from +2 to +1, then 0. (+2/+1) lies 0.18 eV above the valence-band top and 1.10 eV below the conduction-band bottom. (+1/0) lies 0.63 eV above the valence-band top and 0.65 eV below the conduction-band bottom. No negative state was found to be stable in the gap.", "Counting from the valence-band top, the study from r²SCAN's energies, in the same gap, has (+2/+1) at 0.20 eV; (+1/0) at 0.52 eV.", "At a charge of +2, it has 1 Zn at 2.37 Å, 4 As at 2.45 to 2.58 Å and 3 Ca at 2.83 Å. At a charge of +1, with one unpaired electron and 39% of the atoms' spin on one Zn, it has 6 Zn at 2.68 to 2.72 Å, 6 As at 2.88 to 2.94 Å and 2 Ca at 3.47 Å. At a charge of 0, it has 6 Zn at 2.65 to 2.70 Å, 6 As at 2.91 to 2.95 Å and 2 Ca at 3.41 Å.", "No run was made at a negative charge, since the search stops where PBEsol shows no level of the defect's own for more electrons, so such a state isn't ruled out. That near the valence-band top, and at so high a charge, (+2/+1) may not lie in the gap at all, given the error of the correction for the cell's size.", "The remaining notes are on the crystal's structure and ground state.", "At its size, the gap in r²SCAN is typically 20 to 40% too narrow, by our tests, and can be under half the real one."]}, "run_times": {"this_property": ["Our DFT code, r²SCAN single point (5 atoms, 144 k-points): 6 s on 4 vCPUs (AMD EPYC).", "Our DFT code, HSE06 single point with band energies (5 atoms, 196 k-points, bands at 1 k-point): 22 s on 16 vCPUs (AMD EPYC).", "Our DFT code, r²SCAN single point with band energies (5 atoms, 240 k-points, bands at 4 k-points): 5 s on 4 vCPUs (AMD EPYC).", "Our DFT code, r²SCAN DFPT Γ-point phonons, permittivity and Born charges with their ground state (5 atoms, 243 k-points, 1,125-point k-mesh for the density and further k-points of its own for the field's response): 39 s on 16 vCPUs (AMD EPYC).", "pydefect, finite-size charge corrections, 9 runs: 2 s each on 4 vCPUs (AMD EPYC), summing to 18 s.", "Its runs, timed or not, include those on the perfect crystal, and the semilocal search for the defect's structures."]}}